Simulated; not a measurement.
{"formula": "CeFe2P2", "space_group": "I4/mmm", "property": "optical response and colour of a metal", "method": {"name": "r²SCAN", "program": "dft", "known_error": "In our tests on 21 metals, its reflectance near 633 nm missed the measured one by 4 percentage points in the median, but by 19 to 28 in copper, TiN and AuAl₂, and in an earlier test by 38 in VN."}, "notes": ["The spectrum is that of independent particles, without local fields or spin–orbit coupling. The free electrons' damping isn't calculated, but taken as 0.1 eV. The transitions between bands are smeared by 0.1 eV, and their lifetimes, which would smooth peaks and dips, are left out.", "A reflectance is a flat surface's at normal incidence, and the colour is that of its mirror reflection in daylight. They and ε are means over polarisations. The film is free-standing and has that mean ε, and the sunlight is AM1.5G. The sphere is far smaller than the wavelength, and a value for a range is a mean over photon energy.", "The lowest plasmon is taken as the first energy at which ε₁ rises through zero with an ε₂ under 2, or under 5 if that zero is sharp. The strongest peak of energy loss can lie far higher. Over 8 eV ε₁ often grazes zero, so the plasmon can be many eV wide, and another zero could have counted. Its energy hasn't been tested against measurement.", "The remaining notes are on the crystal's structure and ground state.", "r²SCAN leaves the 4f electron of trivalent Ce at the Fermi level, which can make an insulator a metal. A partly filled 4f shell has several states in r²SCAN, and a calculation can end in one that is up to 0.1 eV per atom above the lowest. r²SCAN puts the magnetic metals Cr, Fe and Co too low in energy beside many of their compounds, so one that has been made can seem unstable, most of all where that element is among its competing phases.", "In square sheets of Fe in tetrahedra, r²SCAN gives moments that are too large, and often a gap. Real crystals with such sheets are mostly metals, with smaller moments or, as in FeSe and LiFeAs, no magnetic order.", "r²SCAN can give a metal moments that are too large, or that the real one lacks, and can choose the wrong order."], "caution": "Some of these results are doubtful; see the notes after them.", "values": {"unscreened_plasma_energy_of_free_electrons_eV": 1.89, "polarisation_of_plasmon_and_onset": "across c", "lowest_plasmon_eV": 17.62, "interband_onset_eV": null, "reflectance_percent": {"450 nm": 43, "550 nm": 51, "633 nm": 54, "650 nm": 54}, "permittivity_at_633_nm": {"ε1": -0.39, "ε2": 20}, "interband_ε2": {"0.5 eV": 55, "0.75 eV": 51, "1 eV": 34, "1.25 eV": 27, "1.5 eV": 29, "2 eV": 20, "3 eV": 9.7, "5 eV": 11}, "plasmonic_quality_−ε1/ε2_at_633_nm": 0.02, "colour_CIELAB": {"L*": 76, "a*": 3, "b*": 9, "C*": 9}, "sunlight_absorbed_by_an_opaque_piece_percent": 46, "daylight_through_a_10_nm_film_percent": 29, "width_of_hyperbolic_range_eV": null, "absorption_of_a_small_sphere_in_water_um2_per_um3": {"400 to 700 nm": 18, "700 to 1350 nm": 4.8}, "mean_interband_ε2_from_800_to_2500_nm": 39}, "structure": {"cell": {"a": 3.828, "c": 10.26}, "sites": [["Ce", "2a", 0, 0, 0], ["Fe", "4d", 0, 0.5, 0.25], ["P", "4e", 0, 0, 0.3565]], "relaxed_in": "r²SCAN", "starting_structure": "a calculated one from the Materials Project"}, "ground_state": {"method": "r²SCAN", "program": "dft", "energy_above_hull_meV_per_atom": 28, "magnetic_order": "antiferromagnetic", "kind_of_order_is_decided_in_this_method": false}, "notes_on_the_results": {"notes": ["The free electrons' plasma energy is 1.89 eV (2.0 across c and 1.6 along c). The plasmon is given for light polarised across c, where the crystal conducts best. That polarisation's ε₁ first rises through zero at 0.27 eV, but with an ε₂ of 44 that is too damped to count as a plasmon. The lowest zero that is sharp, or has little loss, is the plasmon at 17.62 eV.", "Up to 8 eV, the mean ε₂ of the transitions between bands has local peaks of 63 at 0.6 eV and 11 at 5.0 eV. For light polarised across c, the ε₂ of the transitions between bands is already over 1 at 0.3 eV, the lowest energy that is looked at, so no onset is given. A clear window, in which it stays under 1 just above the plasmon, is looked for only where the plasmon lies under 5 eV.", "At 633 nm, by axis, ε is −1.1 + 20i across c and 0.94 + 22i along c.", "The absorption of a small sphere of it in water has no strong, clear peak between 0.5 and 5 eV. The sphere's plasmon needs ε₁ near −3.5 and a small ε₂.", "From 5.48 eV to 6.40 eV, ε₁ is negative for one polarisation and positive for another, and that is the widest of several such stretches. But to count as hyperbolic it has to be larger in size than ε₂ in both, and no such range is 0.05 eV wide. Within that stretch it comes nearest at 5.92 eV, where ε is 1.4 + 9.2i across c and −1.8 + 11i along c.", "These are the figures of the magnetic order that is given, and can change much with that order. The plasma energy and colour can be far off if the moments are false. Correlation, which makes the electrons of a narrow f band heavier, is left out, so the real plasma energies are probably lower. Its magnetic order, with its orbitals, has less symmetry than the structure, and so adds to any difference between polarisations. Domains, or warmth, would average that part out. r²SCAN misplaces the f levels of Ce, so the transitions from or to them are unreliable.", "The order of its spins splits polarisations that the structure makes alike, so its contrast between polarisations and any hyperbolic range may owe something to that order, and aren't given as values.", "The remaining notes are on the crystal's structure and ground state.", "The magnetic order is undecided, since the lowest states are too close to rank with confidence."]}, "run_times": {"this_property": ["r²SCAN single point with independent-particle optics (10 atoms, 600 k-points, 91 empty bands, spin-polarised): 21 min on 16 vCPUs (AMD EPYC)."]}}